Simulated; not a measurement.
{"formula": "CaPdGa", "space_group": "Pbcm", "property": "orbital make-up of the electronic states", "method": {"name": "r²SCAN, with Löwdin's projections of the states", "program": "our DFT code", "known_error": "In our tests on 61 crystals, our DFT code and VASP agreed within 0.05 eV on a centre and 1 point on a share nine times in ten, but another choice of orbitals often changes a share by 10 to 60% of itself, and typically moves a centre by 0.1 eV, or by 0.3 for an early metal's d and 0.7 for a metal's p."}, "notes": ["Our DFT code projects the states on free atoms' orbitals, made orthogonal by Löwdin's method, and our own script averages over energy, so counts and shares are approximate.", "A shell's centre is the mean energy of the middle 80% of its filled states, over all its element's atoms, and its marks are the means around their 10% and 90% points. Its count includes its share of the bonds, so a formally empty shell has one too.", "Energies are from the Fermi level, and states are counted down to −12 eV, or −17 for Ga 4s and Ga 4p. A shell may have gaps between its marks, so its centre is a mean and needn't be a level. Weight in a distant band can pull a mark far out, and the centre too.", "Densities of states are of both spins, and are converged to about 5%, except beside narrow peaks and in dips. Those at the Fermi level are averaged over about 0.1 eV, so beside a steep edge they take in its tail.", "The rest of the states lies in shells that aren't named, such as most elements' outer s, or in no orbital, as between the atoms. Most metals' empty p shells aren't projected on, so their neighbours' counts and shares take in part of that weight.", "The empty d shell of Ca is projected on for the shares, and not for the counts.", "The d shell of Ca is wide enough to take in part of the neighbours' states, so its weight at the Fermi level can be too high."], "caution": "The crystal's structure or ground state is in some doubt; see the notes after the results.", "values": {"filled_shells": {"Pd 4d": {"electrons_per_atom": 9.4, "centre_eV": -3.44, "lower_mark_eV": -4.5, "upper_mark_eV": -2.4}, "Ga 4s": {"electrons_per_atom": 1.3, "centre_eV": -6.56, "lower_mark_eV": -8.8, "upper_mark_eV": -1.8}, "Ga 4p": {"electrons_per_atom": 2.6, "centre_eV": -2.76, "lower_mark_eV": -6.2, "upper_mark_eV": -0.5}}, "states_at_the_fermi_level_per_eV_per_atom": 0.35, "mean_states_per_eV_per_atom_in_ranges_from_the_fermi_level": {"−1.5 to 0 eV": 0.38, "−0.3 to 0 eV": 0.33, "0 to 0.3 eV": 0.38, "0 to 1.5 eV": 0.52}, "shares_at_the_fermi_level_percent": {"Ga 4p": 35, "Ca 3d": 28, "Pd 4d": 11, "Ga 4s": 5, "the rest": 21}, "states_at_the_fermi_level_per_eV_per_atom_of_its_element": {"Ca 3d": 0.29, "Pd 4d": 0.11, "Ga 4s": 0.054, "Ga 4p": 0.37}}, "structure": {"cell": {"a": 5.586, "b": 7.878, "c": 5.577}, "sites": [["Ca", "4d", 0.1426, 0.0998, 0.25], ["Pd", "4d", 0.3679, 0.4734, 0.25], ["Ga", "4c", 0.6138, 0.25, 0]], "relaxed_in": "r²SCAN", "starting_structure": "a calculated one from the Alexandria database"}, "ground_state": {"method": "r²SCAN", "program": "our DFT code", "energy_above_hull_meV_per_atom": 27, "magnetic_order": "none"}, "notes_on_the_results": {"notes": ["Within 1.5 eV of the Fermi level the density of states, per eV and atom and averaged over about 0.1 eV, is highest (0.68) at +1.25 eV. Within 1.5 eV of the Fermi level it is lowest (0.30) at −0.10 eV.", "The remaining notes are on the crystal's structure and ground state.", "The crystal lies 27 meV per atom above another structure of this formula, one built by analogy with a form of CaPtGa, in space group Pnma."]}, "run_times": {"this_property": ["Our DFT code, r²SCAN single point with density of states, 2 runs (12 atoms, 245 k-points, 1,296-point k-mesh for the density of states): 63 to 84 s each on 16 vCPUs (Intel Xeon).", "Of these, the runs added for the analysis of the shells (methods run: r²SCAN) used 22 vCPU-minutes.", "Of these, the runs added for the analysis of the Fermi level (methods run: r²SCAN) used 17 vCPU-minutes.", "A calculation may also rest on runs that weren't added for it."]}}